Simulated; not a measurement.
{"formula": "EuAu2Si2", "space_group": "I4/mmm", "property": "orbital make-up of the electronic states", "method": {"name": "r²SCAN, with Löwdin's projections of the states", "program": "our DFT code", "known_error": "In our tests on 61 crystals, our DFT code and VASP agreed within 0.05 eV on a centre and 1 point on a share nine times in ten, but another choice of orbitals often changes a share by 10 to 60% of itself, and typically moves a centre by 0.1 eV, or by 0.3 for an early metal's d and 0.7 for a metal's p."}, "notes": ["Our DFT code projects the states on free atoms' orbitals, made orthogonal by Löwdin's method, and our own script averages over energy, so counts and shares are approximate.", "A shell's centre is the mean energy of the middle 80% of its filled states, over all its element's atoms, and its marks are the means around their 10% and 90% points. Its count includes its share of the bonds, so a formally empty shell has one too.", "Energies are from the Fermi level, and states are counted down to −12 eV, or −17 for Eu 5d and Si 3p. A shell may have gaps between its marks, so its centre is a mean and needn't be a level. Weight in a distant band can pull a mark far out, and the centre too.", "Densities of states are of both spins, and are converged to about 5%, except beside narrow peaks and in dips. Those at the Fermi level are averaged over about 0.1 eV, so beside a steep edge they take in its tail.", "The rest of the states lies in shells that aren't named, such as most elements' outer s, or in no orbital, as between the atoms. Most metals' empty p shells aren't projected on, so their neighbours' counts and shares take in part of that weight.", "The d shell of Eu is wide enough to take in part of the neighbours' states, so its weight in the filled states and at the Fermi level can be too high.", "These states are calculated without spin–orbit coupling, which would split Au 5d and Eu 4f.", "The remaining notes are on the crystal's structure and ground state.", "r²SCAN puts Eu's filled 4f levels too high, which narrows the gap of a compound of divalent Eu or closes it, and its volume can be 5% too small.", "r²SCAN can choose the wrong magnetic order in a metal."], "structure": {"cell": {"a": 4.353, "c": 10.139}, "sites": [["Eu", "2a", 0, 0, 0], ["Au", "4d", 0, 0.5, 0.25], ["Si", "4e", 0, 0, 0.385]], "relaxed_in": "r²SCAN", "starting_structure": "a measured one from the Crystallography Open Database"}, "values": {"filled_shells": {"Eu 5d": {"electrons_per_atom": 1.9, "centre_eV": -3.54, "lower_mark_eV": -9.4, "upper_mark_eV": -0.5}, "Eu 4f": {"electrons_per_atom": 6.8, "centre_eV": -0.37, "lower_mark_eV": -0.5, "upper_mark_eV": -0.2}, "Au 5d": {"electrons_per_atom": 9.6, "centre_eV": -5.43, "lower_mark_eV": -6.9, "upper_mark_eV": -3.4}, "Si 3p": {"electrons_per_atom": 3.0, "centre_eV": -3.81, "lower_mark_eV": -7.4, "upper_mark_eV": -0.8}}, "states_at_the_fermi_level_per_eV_per_atom": 0.47, "mean_states_per_eV_per_atom_in_ranges_from_the_fermi_level": {"−1.5 to 0 eV": 1.3, "−0.3 to 0 eV": 1.49, "0 to 0.3 eV": 0.35, "0 to 1.5 eV": 0.25}, "shares_at_the_fermi_level_percent": {"Eu 4f": 42, "Si 3p": 23, "Eu 5d": 16, "Au 5d": 8, "the rest": 12}, "states_at_the_fermi_level_per_eV_per_atom_of_its_element": {"Eu 5d": 0.38, "Eu 4f": 0.98, "Au 5d": 0.095, "Si 3p": 0.27}}, "ground_state": {"method": "r²SCAN", "program": "our DFT code", "energy_above_hull_meV_per_atom": 0, "magnetic_order": "antiferromagnetic"}, "notes_on_the_results": {"notes": ["Within 1.5 eV of the Fermi level the density of states, per eV and atom and averaged over about 0.1 eV, is highest (4.38) at −0.40 eV. It stays above half of that from −0.53 to −0.23 eV. Within 1.5 eV of the Fermi level it is lowest (0.19) at +1.10 eV.", "The remaining notes are on the crystal's structure and ground state.", "Spin–orbit coupling takes the ground state's density of states at the Fermi level from 0.47 to 0.58 per eV per atom."]}, "run_times": {"this_property": ["Our DFT code, r²SCAN single point with density of states (10 atoms, 9×9×9 k-mesh, 16×16×16 k-mesh for the density of states, spin-polarised): 3.7 min on 16 vCPUs (AMD EPYC)."]}}